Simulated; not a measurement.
{"material": "amorphous SiO₂/largely crystalline HfO₂ with an oxide layer of 50% C and 50% Y", "family": "dipole layers between amorphous silica and largely crystalline hafnia", "design": {"dopant": "Y", "codopant": "C", "share": 50}, "added_cations_1e14_per_cm2": {"C": 3.63, "Y": 3.63}, "method": "Learned potentials made this structure. NEP89 quenched the two films, and PET-MAD relaxed them, and then, with every mass set to 25 u, melted the middle of the stack at 5000 K, held it at 3200 K for 4.5 ps, cooled it to 1400 K in 9 ps and then to 100 K, and relaxed it. r²SCAN at 500 eV (PAW, Γ point, dipole correction) then relaxed it for up to 12 steps, towards 0.12 eV/Å. Atoms tagged 0 stayed where the potentials put them, and those tagged 2 moved as one body. The undoped stacks' and crystalline oxides' values were calculated beforehand in the DFT code, with the same PAW files. A threshold shift is the vacuum step of a blank, which is the same stack with a layer of HfO₂, less this stack's. In trials with C alone, no chain of bonds joined the silica to the hafnia in 12 of 16 cells. The shift of such a cell is that of two separate faces with the oxide between them, and not of a bonded gate stack. About half of the carbon was free CO₂.", "check_against_measurements": "This method missed its check: for six elements, differences between mean shifts were 0.32 V off, where 0.25 was allowed and predicting no change gives 0.44. That supports a large change's direction, and not its size. The other quantities are unchecked. No measured shift was compared for C. Measured with Y alone, in other stacks: −0.14 V for 0.1 nm of its oxide, and −0.22 V for 0.7 nm (Zheng et al., IEEE Transactions on Electron Devices, 2022).", "limits": "There is no silicon channel, gate metal or fixed charge, and the layer was put at the interface by hand. The potentials have no explicit long-range electrostatics. PET-MAD's energies favour large dipoles more than r²SCAN's do, so it probably exaggerates differences between layers. The slab's free faces can set its gap. The melt's height is fixed by an assumed volume for each oxide, which the added thickness mostly repeats.", "note": "This is one small glass. Its step scatters from glass to glass by 0.6 to 1.2 V, depending on the layer, so only the mean of many is a prediction. A state's shares are as the DFT code divides it among the atoms, and another division would give other shares.", "zero_of_the_shifts": "The blank only adds HfO₂ to HfO₂, which should shift nothing, yet its vacuum step lies 0.26 ± 0.05 V from that of the stack with no layer, for an unknown cause. So the zero of these shifts is unsure by about that much, and those from the blank were mostly more negative than the measured ones.", "threshold_shift_of_all_cells_V": {"mean": -0.481, "standard_error": 0.088, "cells": 124, "mean_from_the_stack_with_no_layer": -0.215}, "r2SCAN": {"vacuum_step_hafnia_less_silica_eV": -0.104, "slab_gap_eV": 3.934, "highest_filled_state_shares": {"O": 0.94, "Si": 0.0, "Hf": 0.06, "C": 0.0, "Y": 0.0}, "lowest_empty_state_shares": {"O": 0.71, "Si": 0.27, "Hf": 0.0, "C": 0.0, "Y": 0.01}, "threshold_shift_V": -0.78, "largest_force_left_eV_per_angstrom": 0.281, "dopants": {"C": {"effective_coordination_number": 2.67, "oxygen_bond_angstrom": 1.249, "share_of_its_oxygens_on_Si": 0.18, "share_of_its_oxygens_on_Hf": 0.36}, "Y": {"effective_coordination_number": 5.33, "oxygen_bond_angstrom": 2.247, "share_of_its_oxygens_on_Si": 0.11, "share_of_its_oxygens_on_Hf": 0.67}}, "Si_O_Si_bridges": 46, "oxygens_on_one_Si": 4, "O_O_bonds": 0}, "structure_from_the_learned_potentials": {"cell_angstrom": [10.5, 10.5, 30.0], "elements": "O Si O O O O Si O O O Si O O Si O O Si Si Si O O Si O O O Si Si O Si O O O Si O O Si Si O O Si O Si O Si O O O O Si Si O O Si O O Si O O Si O O O O O O O Si O O O Si O O O Hf O O O O O Hf O O Hf O O Hf O O O Hf O O O Hf O O O Hf O Hf O O O O O O O O O O O Hf O O Hf Hf Hf O O Hf O O Hf Hf Hf Hf Hf Hf Hf O O O Hf Hf Hf O O O O O O Hf O C O Y O Y O O O Y Y O O O O O O O C O C O C", "tags": "0100100010110011011101001011001101001001100010000001001000010111011011111122122211121122122121122121112221121222221121222221212221111111211112121111111111111111111111", "positions_angstrom": [[7.891, 5.193, 6.5], [9.275, 1.921, 10.642], [6.822, 0.282, 8.23], [1.609, 0.13, 8.18], [1.852, 1.705, 10.446], [0.536, 1.276, 6.059], [8.693, 3.921, 7.164], [8.406, 7.182, 8.201], [2.367, 9.619, 11.281], [0.491, 7.145, 8.094], [8.833, 4.745, 10.244], [7.79, 1.778, 10.042], [2.058, 3.404, 5.55], [9.74, 7.282, 9.14], [9.688, 6.108, 10.272], [6.935, 8.978, 10.263], [4.563, 2.6, 8.439], [1.421, 8.308, 10.864], [3.495, 4.984, 11.942], [7.327, 5.147, 10.641], [5.439, 8.671, 7.933], [8.72, 0.182, 13.102], [3.94, 5.146, 5.411], [1.858, 6.798, 5.821], [3.044, 5.32, 10.393], [4.308, 0.776, 6.11], [6.042, 5.973, 11.089], [9.86, 9.839, 13.933], [6.03, 9.64, 9.084], [7.02, 7.79, 6.027], [4.968, 9.158, 12.233], [3.875, 1.053, 11.994], [7.302, 1.797, 8.496], [10.45, 8.502, 10.056], [4.41, 7.724, 5.666], [0.564, 7.515, 6.497], [6.521, 8.784, 11.821], [9.622, 7.086, 5.869], [4.414, 2.258, 5.361], [3.173, 2.262, 11.181], [9.464, 0.868, 11.855], [1.221, 1.483, 8.983], [6.127, 2.892, 8.536], [3.434, 6.524, 6.147], [5.143, 4.961, 11.956], [3.928, 3.719, 7.484], [5.436, 10.142, 5.753], [4.317, 1.161, 7.702], [8.194, 6.815, 6.621], [3.628, 3.622, 5.895], [8.135, 2.38, 7.212], [1.107, 7.573, 12.236], [0.884, 2.815, 6.479], [3.536, 6.479, 7.757], [10.15, 1.47, 9.362], [1.424, 10.497, 6.558], [8.848, 4.271, 8.725], [2.868, 0.084, 5.822], [5.616, 8.594, 6.316], [9.442, 3.491, 11.1], [0.703, 9.109, 6.24], [6.523, 7.176, 12.159], [2.918, 3.486, 12.193], [4.712, 10.17, 9.908], [10.112, 3.799, 6.391], [4.095, 2.721, 9.953], [3.547, 6.527, 9.393], [1.507, 2.741, 7.996], [5.135, 6.668, 9.917], [7.563, 9.609, 12.726], [3.914, 10.071, 11.327], [2.537, 7.701, 9.811], [7.594, 2.732, 15.615], [6.18, 8.457, 20.466], [10.025, 0.598, 23.109], [8.277, 9.982, 22.822], [9.994, 0.941, 20.982], [6.525, 9.66, 24.634], [8.276, 7.259, 22.63], [8.273, 2.009, 22.623], [8.161, 4.868, 20.144], [7.011, 3.174, 20.527], [8.188, 9.899, 19.395], [4.774, 8.513, 24.211], [9.954, 5.437, 21.016], [8.128, 7.906, 17.011], [1.274, 8.514, 24.215], [1.273, 4.736, 22.825], [3.626, 8.514, 19.895], [4.774, 9.983, 22.82], [8.274, 3.26, 24.209], [4.587, 1.649, 19.514], [8.275, 4.734, 22.823], [7.824, 1.534, 18.072], [8.199, 8.278, 20.527], [3.026, 1.967, 24.579], [3.029, 7.219, 24.587], [4.643, 4.757, 19.796], [6.524, 5.848, 23.114], [9.403, 5.36, 16.635], [3.968, 8.31, 17.324], [9.309, 3.236, 19.342], [4.772, 4.735, 22.824], [6.521, 7.22, 24.582], [6.523, 1.968, 24.577], [2.93, 6.136, 21.031], [1.254, 0.424, 18.927], [4.77, 7.26, 22.627], [5.07, 9.877, 18.117], [4.772, 2.009, 22.623], [10.021, 1.966, 24.582], [1.274, 9.984, 22.822], [3.024, 0.598, 23.108], [1.271, 7.262, 22.632], [5.045, 6.881, 18.258], [8.195, 1.412, 20.085], [8.276, 8.512, 24.213], [1.321, 5.233, 20.24], [3.023, 9.66, 24.635], [1.271, 2.011, 22.625], [4.773, 3.26, 24.209], [10.026, 9.659, 24.638], [10.022, 7.217, 24.591], [1.665, 9.169, 19.684], [10.024, 5.85, 23.117], [8.557, 3.28, 17.419], [1.272, 3.262, 24.211], [6.526, 0.597, 23.107], [3.023, 5.85, 23.116], [6.777, 6.481, 17.16], [10.391, 8.331, 19.941], [2.846, 0.343, 15.443], [6.509, 0.625, 21.027], [4.808, 6.724, 20.345], [4.881, 10.21, 20.094], [5.045, 3.103, 20.643], [6.523, 4.408, 24.637], [6.234, 5.702, 15.494], [3.214, 2.633, 15.336], [8.326, 6.773, 19.281], [6.604, 5.886, 21.062], [10.024, 4.407, 24.639], [1.341, 1.632, 20.441], [3.022, 4.408, 24.639], [3.03, 1.494, 15.395], [0.641, 5.246, 15.227], [10.207, 7.412, 17.789], [7.358, 4.688, 18.162], [1.534, 7.0, 14.237], [10.344, 3.421, 16.268], [3.23, 7.548, 15.52], [1.998, 3.405, 20.086], [7.208, 9.904, 17.241], [5.039, 6.986, 14.406], [2.87, 0.335, 20.986], [9.324, 10.155, 16.086], [1.918, 8.442, 17.874], [8.135, 1.486, 13.897], [5.674, 8.256, 16.122], [3.207, 5.983, 13.165], [6.716, 0.681, 15.418], [9.899, 9.461, 15.237], [0.955, 5.837, 18.5], [10.334, 4.682, 16.018], [0.066, 8.4, 15.465], [7.439, 1.623, 15.042]]}, "structure_after_r2SCAN": {"cell_angstrom": [10.5, 10.5, 30.0], "elements": "O Si O O O O Si O O O Si O O Si O O Si Si Si O O Si O O O Si Si O Si O O O Si O O Si Si O O Si O Si O Si O O O O Si Si O O Si O O Si O O Si O O O O O O O Si O O O Si O O O Hf O O O O O Hf O O Hf O O Hf O O O Hf O O O Hf O O O Hf O Hf O O O O O O O O O O O Hf O O Hf Hf Hf O O Hf O O Hf Hf Hf Hf Hf Hf Hf O O O Hf Hf Hf O O O O O O Hf O C O Y O Y O O O Y Y O O O O O O O C O C O C", "tags": "0100100010110011011101001011001101001001100010000001001000010111011011111122122211121122122121122121112221121222221121222221212221111111211112121111111111111111111111", "positions_angstrom": [[7.891, 5.193, 6.5], [9.274, 1.939, 10.633], [6.822, 0.282, 8.23], [1.609, 0.13, 8.18], [1.863, 1.642, 10.439], [0.536, 1.276, 6.059], [8.693, 3.921, 7.164], [8.406, 7.182, 8.201], [2.37, 9.592, 11.257], [0.491, 7.145, 8.094], [8.792, 4.745, 10.245], [7.788, 1.793, 10.036], [2.058, 3.404, 5.55], [9.74, 7.282, 9.14], [9.635, 6.12, 10.278], [6.931, 8.942, 10.23], [4.563, 2.6, 8.439], [1.372, 8.327, 10.834], [3.371, 4.929, 11.861], [7.261, 5.074, 10.627], [5.439, 8.671, 7.933], [8.66, 0.2, 13.032], [3.94, 5.146, 5.411], [1.858, 6.798, 5.821], [2.985, 5.218, 10.283], [4.308, 0.776, 6.11], [5.988, 5.924, 11.084], [9.794, 9.965, 13.938], [6.03, 9.64, 9.084], [7.02, 7.79, 6.027], [4.954, 9.069, 12.193], [3.897, 1.0, 11.993], [7.302, 1.797, 8.496], [10.42, 8.546, 9.989], [4.41, 7.724, 5.666], [0.564, 7.515, 6.497], [6.529, 8.717, 11.789], [9.622, 7.086, 5.869], [4.414, 2.258, 5.361], [3.181, 2.195, 11.178], [9.472, 0.869, 11.817], [1.221, 1.483, 8.983], [6.127, 2.892, 8.536], [3.434, 6.524, 6.147], [5.016, 4.99, 11.955], [3.928, 3.719, 7.484], [5.436, 10.142, 5.753], [4.317, 1.161, 7.702], [8.194, 6.815, 6.621], [3.628, 3.622, 5.895], [8.135, 2.38, 7.212], [0.925, 7.642, 12.178], [0.884, 2.815, 6.479], [3.536, 6.479, 7.757], [10.147, 1.508, 9.343], [1.424, 10.497, 6.558], [8.848, 4.271, 8.725], [2.868, 0.084, 5.822], [5.616, 8.594, 6.316], [9.436, 3.507, 11.096], [0.703, 9.109, 6.24], [6.529, 7.12, 12.102], [2.874, 3.418, 12.162], [4.714, 10.163, 9.901], [10.112, 3.799, 6.391], [4.101, 2.675, 9.955], [3.506, 6.484, 9.384], [1.507, 2.741, 7.996], [5.085, 6.626, 9.91], [7.579, 9.548, 12.658], [3.917, 10.028, 11.314], [2.495, 7.644, 9.836], [6.959, 2.667, 15.279], [5.452, 8.309, 20.18], [9.255, 0.432, 22.729], [7.508, 9.816, 22.442], [9.252, 0.777, 20.613], [5.756, 9.494, 24.254], [7.506, 7.093, 22.25], [7.503, 1.843, 22.243], [7.408, 4.729, 19.797], [6.251, 3.023, 20.123], [7.462, 9.758, 19.063], [4.005, 8.347, 23.831], [9.189, 5.328, 20.64], [7.526, 7.788, 16.649], [0.504, 8.348, 23.835], [0.504, 4.57, 22.445], [2.936, 8.392, 19.438], [4.004, 9.817, 22.44], [7.504, 3.094, 23.829], [3.754, 1.536, 19.219], [7.505, 4.568, 22.442], [7.152, 1.413, 17.717], [7.449, 8.146, 20.195], [2.256, 1.801, 24.198], [2.259, 7.053, 24.207], [3.883, 4.635, 19.379], [5.755, 5.682, 22.734], [8.782, 5.176, 16.269], [3.335, 8.294, 17.081], [8.623, 3.098, 19.037], [4.003, 4.569, 22.443], [5.752, 7.054, 24.202], [5.754, 1.802, 24.196], [2.175, 6.019, 20.648], [0.516, 0.297, 18.535], [4.001, 7.094, 22.247], [4.504, 9.826, 17.86], [4.003, 1.843, 22.242], [9.251, 1.8, 24.201], [0.504, 9.818, 22.442], [2.254, 0.432, 22.728], [0.501, 7.096, 22.252], [4.409, 6.798, 17.928], [7.461, 1.272, 19.736], [7.506, 8.346, 23.833], [0.569, 5.097, 19.893], [2.253, 9.494, 24.255], [0.501, 1.845, 22.245], [4.003, 3.094, 23.828], [9.256, 9.493, 24.258], [9.252, 7.051, 24.211], [0.937, 9.05, 19.319], [9.254, 5.684, 22.736], [7.932, 3.151, 17.106], [0.503, 3.096, 23.831], [5.756, 0.431, 22.727], [2.253, 5.684, 22.735], [6.168, 6.392, 16.918], [9.689, 8.166, 19.567], [2.605, -0.111, 15.915], [5.774, 0.491, 20.659], [4.061, 6.583, 19.975], [4.145, 10.109, 19.789], [4.278, 3.014, 20.283], [5.754, 4.242, 24.256], [5.662, 5.689, 15.209], [3.118, 2.147, 16.113], [7.533, 6.648, 18.917], [5.832, 5.701, 20.69], [9.254, 4.241, 24.258], [0.586, 1.494, 20.063], [2.253, 4.242, 24.258], [2.867, 1.026, 16.036], [0.084, 5.038, 14.947], [9.548, 7.255, 17.45], [6.705, 4.542, 17.803], [1.106, 6.792, 14.103], [9.746, 3.23, 15.981], [2.727, 7.459, 15.285], [1.271, 3.275, 19.808], [6.608, 9.786, 16.903], [4.587, 7.084, 14.169], [2.077, 0.138, 20.615], [8.943, 9.962, 16.0], [1.224, 8.3, 17.534], [7.907, 1.488, 13.695], [5.094, 8.292, 15.889], [2.898, 5.94, 12.989], [6.344, 0.529, 14.977], [9.566, 9.35, 15.131], [0.26, 5.631, 18.127], [9.741, 4.489, 15.712], [-0.445, 8.172, 15.226], [7.012, 1.548, 14.71]]}, "run_times": ["melt and quench of 2 cells with the learned potential PET-MAD, 64 runs (166 atoms): 2,106 to 6,745 s each on 4 vCPUs (AMD EPYC, Intel Xeon).", "r²SCAN relaxation, 125 runs (166 atoms): 161 to 999 s each on 16 vCPUs (AMD EPYC, Intel Xeon).", "HSE06 single point, 4 runs (166 atoms): 435 to 1,223 s each on 16 vCPUs (AMD EPYC, Intel Xeon)."]}